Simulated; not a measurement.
{"step": "CHCHC(CHC)CHCH* + O* → CHCHC(CHC)CHC* + OH*", "face": "Co(0001)", "about": "Part of a network of reactions for the thermal atomic layer deposition of Co on itself. The slab was cut from the crystal at rev-vdW-DF2's lattice (a = 2.478, c = 4.003 Å), and is 6.0 Å thick, with its lowest 50% of atoms held. It's a magnet in rev-vdW-DF2, with up to 1.7 μB on an atom, and the learned potentials that proposed its structures take no spin. In rev-vdW-DF2's tests of this slab with Cl, CO and an adatom, a finer k-mesh than the energies' moved an energy of adsorption by up to 0.02 eV (1.2%), a wider cell (where the site was the same) by 0.01 eV (0.7%), and more held layers by 0.02 eV (0.9%), where the percentages are of those energies' mean size. r²SCAN+rVV10 makes the clean slab a stronger magnet than rev-vdW-DF2 does (1.80 μB an atom against 1.67), and can stand apart on it: counted from CH₄ and H₂, it puts a C atom 0.67 eV higher, against at most 0.13 on the pure metals without spin.", "method": "Plane-wave PAW DFT in our DFT code. rev-vdW-DF2 made the structures and vibrations, from starts that learned potentials proposed, and r²SCAN+rVV10, optB88-vdW and RPBE are single points on those structures. optB88-vdW is close kin to rev-vdW-DF2, so their agreement shows little, and RPBE has no dispersion, so it binds large fragments too weakly. A star marks what is adsorbed. Each fragment is alone in its cell on a clean face, where a film that grows is crowded and rough. Energies are electronic, with no zero-point energy unless they say so. The slab is Co64, with its lowest 32 atoms held, in a cell of 0.85 nm² by 22.5 Å, with a dipole correction. Its k-mesh is 2×2 shifted for structures and 3×3 shifted for energies, which are extrapolated from a Gaussian smearing of 0.2 eV. Each energy had a search for lower electronic states. rev-vdW-DF2's also tested for a magnet, and the other methods have spin only where it found one. Wavenumbers are with the slab held still, so by the reduced mass the stretch of a bond to one of its atoms is too low, by up to about half where that atom is much the lighter. Reactants and products are each at their lowest found, and apart, from runs that aren't among those timed here. Atoms count as bonded within 1.22 times the sum of their covalent radii plus 0.1 Å, and hollows of different stacking aren't told apart.", "search": "The learned potential PET-MAD began 18 scans and 40 guesses with the bonds half made, and refined the lowest, which it also tried at 24 other places. Another learned potential climbed from 32 copies of the lowest tops. DFT tried 2 of the lowest paths, and a lower one may exist. Moves between sites and conformers are taken to be faster than the step. One calculator jumped between all these structures, which is the likely cause of any warning on its trajectory's energy.", "known_errors": ["Against 15 barriers of small molecules on Ru, Rh, Ir and NiAl, derived from measurements (three are those of functionals that match molecular beams, one of them RPBE), the mean absolute error was 0.41 eV (46% of the mean size) in rev-vdW-DF2, 0.50 (55%) in r²SCAN+rVV10, 0.35 (39%) in optB88-vdW and 0.16 (18%) in RPBE. On average rev-vdW-DF2 put the 7 from the gas 0.56 eV (77%) too low, the 5 splittings on the surface 0.29 eV (31%) too low and the 3 recombinations 0.28 eV (22%) too high. In rev-vdW-DF2, 29 differences between them of over 0.2 eV (0.87 on average) were 58% off, and 86% had the right sign. So rev-vdW-DF2 missed our pass mark (0.2 eV and 25%, with differences under 50% off and 85% right in sign). RPBE met it. Trends between faces are barely tested. No measured case had a halogen, a precursor or a large ligand, or was on Mo or a silicide.", "A random 162 steps were searched again on PET-MAD alone, about three times as hard and from another seed. In rev-vdW-DF2 its top was over 0.1 eV lower (about 14% of a typical barrier) in 24, and that much higher in 11. Only 10 of the lower ones were converged saddles that lead to the products, and those were at most 0.5 eV lower.", "As a test of the program alone, VASP made r²SCAN+rVV10 single points on the same structures for 1099 steps of smaller fragments without spin. Its barriers differed from our DFT code's by a mean 0.004 eV (0.6% of their mean size), and by at most 0.03."], "outcome": "The top is a saddle that was converged on DFT's forces, with a negative curvature along its mode. DFT relaxations from its two sides gave the structures before and after it. Those could stop at 0.05 eV/Å, so either may be a shelf and no true minimum.", "top_above_the_reactants_eV": {"rev-vdW-DF2": 1.27, "r²SCAN+rVV10": 1.3, "optB88-vdW": 1.33, "RPBE": 1.3, "range": "0.06 eV, 5% of their mean size (0.06 eV without RPBE)"}, "reaction_energy_eV": {"rev-vdW-DF2": 0.3, "r²SCAN+rVV10": 0.23, "optB88-vdW": 0.3, "RPBE": 0.29, "range": "0.07 eV, 25% of their mean size (0.07 eV without RPBE)", "signs": "agree"}, "rates": {"about": "By transition-state theory, at kT/h over the highest in free energy of the top and the two sides, with no tunnelling, diffusion or count of equivalent paths. Where two fragments meet, a constant is per site, and is to be multiplied by both coverages. The adsorbate's atoms vibrate harmonically on a rigid slab, with imaginary modes and those under 50 cm⁻¹ raised to that, which understates the entropy of what is loosely bound.", "°C": [200, 300, 400], "forward": {"rev-vdW-DF2_zero_point_change_to_the_top_eV": -0.14, "rev-vdW-DF2_prefactor_over_the_top_at_300_°C_per_s": "1.1e+13", "log10_rate_constant_per_s": {"rev-vdW-DF2": [1.0, 3.1, 4.7], "r²SCAN+rVV10": [0.7, 2.9, 4.4], "optB88-vdW": [0.3, 2.6, 4.2], "RPBE": [0.6, 2.9, 4.4], "range": [0.7, 0.5, 0.5], "range_without_RPBE": [0.7, 0.5, 0.5]}}, "backward": {"rev-vdW-DF2_zero_point_change_to_the_top_eV": -0.15, "rev-vdW-DF2_prefactor_over_the_top_at_300_°C_per_s": "5.1e+12", "log10_rate_constant_per_s": {"rev-vdW-DF2": [3.9, 5.5, 6.6], "r²SCAN+rVV10": [2.9, 4.6, 5.9], "optB88-vdW": [3.3, 5.0, 6.1], "RPBE": [3.5, 5.1, 6.3], "range": [1.0, 0.9, 0.7], "range_without_RPBE": [1.0, 0.9, 0.7]}}}, "in_rev-vdW-DF2": {"apart": {"CHCHC(CHC)CHCH*": "C to 3 Co (×3); C to 1 Co (×4)", "O*": "O to 3 Co", "CHCHC(CHC)CHC*": "C to 3 Co (×3); C to 1 Co (×4)", "OH*": "O to 3 Co"}, "along_the_path": {"before": {"eV_against_the_top_on_the_structures_mesh": -1.13, "parting_C7–H8_Å": 1.13, "forming_H8–O13_Å": 2.76, "bonded": "C to 3 Co (×3); C to 1 Co (×3); O to 3 Co"}, "top": {"eV_against_the_top_on_the_structures_mesh": 0.0, "parting_C7–H8_Å": 1.39, "forming_H8–O13_Å": 1.28, "bonded": "C to 3 Co (×3); C to 1 Co (×3); O to 3 Co"}, "after": {"eV_against_the_top_on_the_structures_mesh": -0.59, "parting_C7–H8_Å": 2.59, "forming_H8–O13_Å": 0.98, "bonded": "C to 3 Co (×3); C to 1 Co (×4); O to 2 Co"}}, "at_the_top": {"bonds_to_the_slab_Å": {"C1–Co(s)": [1.84, 1.86, 1.94], "C2–Co(s)": [2.02], "C5–Co(s)": [2.05], "C7–Co(s)": [1.95, 1.96, 2.0], "C9–Co(s)": [2.04], "C11–Co(s)": [1.93, 2.04, 2.05], "O13–Co(s)": [1.9, 1.92, 2.08]}, "own_bonds_Å": {"C1–C2": 1.42, "C2–C4": 1.46, "C4–C5": 1.47, "C5–C7": 1.43, "C7–H8": 1.39, "C4–C9": 1.46, "C9–C11": 1.43}, "bader_charge_e": -2.25, "bader_charges_e": {"C1": -0.47, "C2": -0.1, "C4": -0.06, "C5": -0.1, "C7": -0.6, "C9": -0.11, "C11": -0.4, "O13": -1.0}, "work_function_eV": {"clean": 5.21, "with_it": 4.57}, "d_band_centre_of_the_bonded_atoms_when_clean_eV": -1.39, "moment_of_the_cell_μB": {"clean": 106.89, "with_it": 102.49}, "largest_move_of_a_slab_atom_Å": 0.21, "wavenumbers_cm-1": "1471i 191 222 260 301 313 328 401 408 415 439 471 477 504 512 529 564 591 682 703 764 769 807 823 853 1045 1104 1122 1158 1169 1235 1272 1299 1342 1355 2624 3012 3018 3029", "structure_Å": "C1 0.00 0.00 1.23; C2 1.08 -0.59 1.93; H3 1.85 0.00 2.46; C4 1.16 -2.04 1.99; C5 2.44 -2.76 2.07; H6 2.48 -3.67 2.66; C7 3.60 -2.27 1.38; H8 4.34 -1.13 1.67; C9 -0.10 -2.79 2.05; H10 -0.11 -3.69 2.68; C11 -1.30 -2.27 1.47; H12 -2.24 -2.70 1.92; O13 5.01 -0.08 1.35; Co(s) -1.33 -0.81 0.20; Co(s) 1.20 -0.81 -0.07; Co(s) -0.09 1.39 0.04; Co(s) 2.39 -3.00 0.03; Co(s) 4.87 -3.02 0.11; Co(s) 3.59 -0.80 0.02; Co(s) -0.09 -3.05 0.02; Co(s) -2.57 -2.98 0.02; Co(s) 6.17 -0.81 0.03; Co(s) 4.86 1.35 0.08"}}, "doubts": ["Some of these results are doubtful; see the notes after them."], "notes_on_the_results": {"doubts": ["CHCHC(CHC)CHCH* changes the cell's moment by -4.5 μB in rev-vdW-DF2, but by -1.7 in r²SCAN+rVV10, so their magnetic states may differ.", "CHCHC(CHC)CHC* changes the cell's moment by -5.2 μB in rev-vdW-DF2, but by -2.0 in r²SCAN+rVV10, so their magnetic states may differ.", "The top changes the cell's moment by -4.4 μB in rev-vdW-DF2, but by -1.6 in r²SCAN+rVV10, so their magnetic states may differ."]}, "run_times": ["a search for a fragment's poses with the learned potential PET-MAD (76 atoms): 763 s on 16 vCPUs (AMD EPYC).", "a search for a step's saddles with the learned potential PET-MAD (77 atoms): 1,249 s on 16 vCPUs (AMD EPYC).", "rev-vdW-DF2 search for a saddle and its ends in our DFT code, with the learned potential PET-MAD choosing the steps (77 atoms): 1,218 s on 16 vCPUs (Intel Xeon).", "rev-vdW-DF2 relaxation of a slab in our DFT code (64 atoms): 82 s on 16 vCPUs (Intel Xeon).", "rev-vdW-DF2 single point on a slab in our DFT code, with a search for lower electronic states, 3 runs (64 to 77 atoms): 138 to 294 s each on 16 vCPUs (Intel Xeon).", "r²SCAN+rVV10 single point on a slab in our DFT code, with a search for lower electronic states, 2 runs (64 to 77 atoms): 241 to 677 s each on 16 vCPUs (AMD EPYC, Intel Xeon).", "optB88-vdW single point on a slab in our DFT code, with a search for lower electronic states, 2 runs (64 to 77 atoms): 277 to 310 s each on 16 vCPUs (AMD EPYC, Intel Xeon).", "RPBE single point on a slab in our DFT code, with a search for lower electronic states, 2 runs (64 to 77 atoms): 124 to 314 s each on 16 vCPUs (AMD EPYC, Intel Xeon).", "searches for saddles and their ends with a learned potential, and not DFT (77 atoms): 19 s on one shared H100.", "rev-vdW-DF2 force constants of an adsorbate by finite differences in our DFT code, 3 runs (77 atoms): 616 to 2,764 s each on 16 vCPUs (Intel Xeon)."]}